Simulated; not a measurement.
{"formula": "Sc6GaSb2", "space_group": "P-62m", "property": "relaxed structure and formation energy", "method": {"name": "r²SCAN", "program": "dft", "known_error": "On compounds other than oxides and halides in our tests, it missed measured formation enthalpies by 0.06 eV per atom and volumes by 1.6% on average. Its competing phases and elements may have used any of our builds. Put on one zero, their energies agreed within 0.13 meV per atom in nine of ten, but about one magnetic run in fifty ended in another state."}, "notes": ["A learned potential took the relaxation's first steps, and DFT finished it. No distortion of lower symmetry was looked for, except any that an order of spins or orbitals brings, so the crystal may be unstable against one.", "The values with spin–orbit coupling rest on a further run, with no atom moved and the spins started along c. All the others leave it out.", "The hull is built from a list of measured and predicted phases of these elements, in the same method. Most of those were relaxed by a learned potential and then loosely by DFT, which in a few left the potential's cell as it was.", "In our tests the cohesive energies of 22 transition metals missed by 0.4 eV per atom on average, and a compound carries its elements' errors in proportion.", "The states at the Fermi level are averaged over about 0.1 eV.", "A label such as Sc1 counts that element's sites, in the structure's order.", "The formation energy is relative to hcp Sc (ferromagnetic in r²SCAN, unlike the real metal; the moments lower that metal by about 40 meV per Sc atom), α-Ga and rhombohedral Sb.", "Our list of phases has no other structure of this formula, so none was compared.", "r²SCAN can give a metal moments that are too large, or that the real one lacks, and can choose the wrong order."], "structure": {"cell": {"a": 7.584, "c": 4.136}, "sites": [["Sc", "3f", 0.4038, 0, 0], ["Sc", "3g", 0.7598, 0, 0.5], ["Ga", "1a", 0, 0, 0], ["Sb", "2d", "1/3", "2/3", 0.5]], "relaxed_in": "r²SCAN", "before_relaxation": {"source": "a calculated one from the Alexandria database", "space_group": "P-62m", "cell": {"a": 7.687, "c": 4.007}, "sites": [["Sc", "3f", 0.3972, 0, 0], ["Sc", "3g", 0.7534, 0, 0.5], ["Ga", "1a", 0, 0, 0], ["Sb", "2d", "1/3", "2/3", 0.5]]}}, "values": {"formation_energy_eV_per_atom": -0.781, "energy_above_hull_meV_per_atom": 0, "cohesive_energy_eV_per_atom": 4.35, "band_gap_eV": 0.0, "states_at_fermi_level_per_eV_per_atom": 0.64, "unenhanced_sommerfeld_coefficient_mJ_per_K2_per_mol_of_atoms": 1.5, "density_g_per_cm3": 4.7, "volume_Å3_per_atom": 22.89, "magnetic_order": "ferromagnetic", "kind_of_order_is_decided_in_this_method": true, "net_moment_μB_per_formula_unit": 5.9, "formation_energy_with_spin_orbit_eV_per_atom": -0.78, "band_gap_with_spin_orbit_eV": 0.0, "states_at_fermi_level_with_spin_orbit_per_eV_per_atom": 0.65, "dimensions_of_bonding": 3, "is_polar": false, "nearest_neighbours_Å": {"Sc–Ga": 2.76, "Sc–Sb": 2.95}, "neighbours": {"Sc1": "1 Ga at 3.06 Å, 4 Sb at 3.10 Å and 6 Sc (4 at 3.38 and 2 at 3.40 Å)", "Sc2": "2 Ga at 2.76 Å, 2 Sb at 2.95 Å and 8 Sc (2 at 3.15, 4 at 3.38 and 2 at 3.40 Å)", "Ga": "9 Sc (6 at 2.76 and 3 at 3.06 Å) [tricapped trigonal prism]", "Sb": "9 Sc (3 at 2.95 and 6 at 3.10 Å) [tricapped trigonal prism]"}, "lowest_mixture_of_other_formulas": [{"formula": "Sc2Sb", "space_group": "P4/nmm", "share_of_atoms": 0.667, "formation_energy_eV_per_atom": -0.899, "structure_is_from": "the Materials Project"}, {"formula": "Sc2Ga", "space_group": "P6_3/mmc", "share_of_atoms": 0.333, "formation_energy_eV_per_atom": -0.543, "structure_is_by_analogy": true}], "energy_above_that_mixture_meV_per_atom": 0}, "run_times": {"relaxation_and_ground_state": ["The learned potential PET-MAD, first guess at the structure, which DFT may not use (9 atoms): 14 s on 4 vCPUs (AMD EPYC).", "r²SCAN single point, 14 runs: from 12 s (9 atoms, 225 k-points, light settings) to 80 s (9 atoms, 588 k-points, spin-polarised) on 4 vCPUs (AMD EPYC), summing to 11 min.", "r²SCAN single point, 6 runs (spin-polarised): from 17 s (18 atoms, 5×5×5 k-mesh, light settings) to 75 s (18 atoms, 180 k-points, light settings) on 16 vCPUs (AMD EPYC), summing to 4.3 min.", "r²SCAN relaxation, 4 runs (spin-polarised): from 27 s (9 atoms, 225 k-points, 7 steps) to 93 s (18 atoms, 135 k-points, 6 steps) on 16 vCPUs (AMD EPYC), summing to 4.2 min.", "r²SCAN single point with band energies (9 atoms, 576 k-points, bands at 120 k-points, spin-polarised): 31 s on 16 vCPUs (AMD EPYC).", "r²SCAN single point with density of states (9 atoms, 112 k-points, 896-point k-mesh for the density of states, spin-polarised): 14 s on 16 vCPUs (AMD EPYC).", "r²SCAN+SOC single point with density of states (9 atoms, 112 k-points, 896-point k-mesh for the density of states): 40 s on 16 vCPUs (AMD EPYC).", "Together these used 3.4 vCPU-hours."]}}